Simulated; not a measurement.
{"formula": "BaCd2As2", "space_group": "P-3m1", "property": "doping limits", "method": {"name": "r²SCAN+rVV10 supercells of the charged native defects, at one k-point, corrected for their size, and set against HSE06's band edges", "program": "VASP 6.6.1, with our DFT code for the band edges and the permittivity, and pydefect 0.10.1 for the correction", "known_error": "Where two crystals' limits differed by 0.75 eV or more, the one with the lower value had reached the higher measured carrier density in 26 of 26 p-type pairs, mostly against three oxides, and 36 of 47 n-type ones, and in wide gaps the limits can be too hopeful by 0.7 eV or more."}, "notes": ["The limits are from vacancies of Ba, Cd and As; interstitial Ba, Cd and As; the antisites As on Ba, As on Cd, Ba on As and Cd on As. Net charges are in brackets, with any spin. With its electrons paired, each is taken at its usual charges, or, if it has none, at growing charges of both signs, up to one that is too great for it, and beyond 4 only as far as its ions' full charges lead. Unpaired electrons are tried where one of those states has a level for them. A listed state needn't be the defect's stable one anywhere in the gap, and at a high charge may include carriers that the host traps beside it. The supercell has 50 atoms, and its images lie 11.0 Å apart. There, at one mean-value k-point, away from Γ, VASP relaxed 80 defect structures with PBEsol, and then, with r²SCAN+rVV10, each defect's best at each charge that it held. A relaxation stops, often at its first step in the second functional, once it is predicted to gain under 4 meV more in the first or 8 meV in the second, and that gain is counted. One that runs out of steps may have up to 50 meV left. The size correction (after Kumagai and Oba) uses a static permittivity of 19 to 23 by axis.", "A limit is the Fermi level at which the first of these native defects costs nothing, and says nothing of whether a dopant dissolves or is shallow."], "caution": "The crystal's structure or ground state is in some doubt; see the notes after the results.", "structure": {"cell": {"a": 4.521, "c": 7.688}, "sites": [["Ba", "1a", 0, 0, 0], ["Cd", "2d", "1/3", "2/3", 0.3708], ["As", "2d", "1/3", "2/3", 0.7367]], "relaxed_in": "r²SCAN+rVV10", "starting_structure": "a calculated one from the Materials Project"}, "values": {"host_band_gap_eV": 0.98, "p_type_limit_above_valence_band_eV": -0.57, "n_type_limit_below_conduction_band_eV": -0.28, "growth_for_these_limits": "the best for each doping"}, "ground_state": {"method": "r²SCAN+rVV10", "program": "our DFT code", "energy_above_hull_meV_per_atom": 0, "magnetic_order": "none"}, "notes_on_the_results": {"notes": ["Aligned by the mean electrostatic potential, HSE06's valence-band top lies 0.16 eV below r²SCAN+rVV10's, and its conduction-band bottom 0.15 eV above r²SCAN+rVV10's, whose gap is 0.68 eV with the supercell's settings. The chemical potentials are bounded by the crystal's competing phases, calculated in our DFT code with r²SCAN+rVV10 at 0 K. Any lower form of its own formula is ignored.", "p-type limit: −0.57 eV, counted from the valence-band top into the gap, and so inside the band. Only with the Fermi level there would interstitial Cd (2+) cost nothing. This is in the growth that favours p-type doping most, with chemical potentials, counted from the elements at 0 K, of −2.57 eV for Ba, −0.52 eV for Cd and −0.20 eV for As, in equilibrium with solid BaAs₃ from the Materials Project and solid BaAs₂ from the Materials Project.", "In that growth, with the Fermi level at the valence-band top, the formation energies, in the order in which the donors would pin it, are 1.14 eV for interstitial Cd (2+), 2.06 eV for interstitial As (3+), 0.85 eV for As on Cd (+), 2.66 eV for Cd on As (3+), 2.69 eV for the As vacancy (3+), 5.10 eV for Ba on As (5+), 2.10 eV for interstitial As (2+, spin 1/2), 2.34 eV for interstitial Ba (2+), 2.67 eV for Cd on As (2+, spin 1/2), 4.32 eV for Ba on As (3+), 1.75 eV for the As vacancy (+), 1.89 eV for interstitial Cd (+, spin 1/2), 2.17 eV for interstitial As (+), 4.53 eV for Ba on As (2+, spin 1/2), 2.37 eV for As on Ba (+), 2.92 eV for Cd on As (+) and 5.25 eV for Ba on As (+). Where a defect costs more at a greater charge, by these energies it never takes that charge with the Fermi level in the gap. Interstitial Cd (2+) has 6 Cd at 2.98 Å, 6 As at 3.10 to 3.14 Å and 2 Ba at 3.89 Å.", "n-type limit: −0.28 eV, counted from the conduction-band bottom into the gap, and so inside the band. Only with the Fermi level there would the Ba vacancy (2−) and the Cd vacancy (2−) cost nothing. By HSE06's edges that is too near the edge to tell whether n-type doping is hindered. This is in the growth that favours n-type doping most, with chemical potentials, counted from the elements at 0 K, of −2.57 eV for Ba, 0.00 eV for Cd and −0.72 eV for As, in equilibrium with solid BaCd₁₃ (structure by analogy). The limit depends on how stable solid BaCd₁₃ really is, for which only a predicted structure was used.", "In that growth, with the Fermi level at the conduction-band bottom, the formation energies, in the order in which the acceptors would pin it, are 0.55 eV for the Ba vacancy (2−), 0.55 eV for the Cd vacancy (2−), 2.45 eV for Cd on As (3−), 3.04 eV for As on Ba (3−), 2.29 eV for Cd on As (2−, spin 1/2), 2.71 eV for As on Ba (2−, spin 1/2), 4.35 eV for interstitial As (3−), 3.76 eV for interstitial As (2−, spin 1/2), 2.15 eV for Cd on As (−), 2.71 eV for As on Ba (−), 2.81 eV for interstitial As (−) and 6.89 eV for Ba on As (−). Where a defect costs more at a greater charge, by these energies it never takes that charge with the Fermi level in the gap. Around the Ba vacancy (2−), its 6 nearest As (at first 3.30 Å away) move by under 0.05 Å on average, and its 6 nearest Cd (at first 3.86 Å away) move about 0.05 Å inwards.", "As on Ba (3+), As on Ba (2+), As on Cd (3+), As on Cd (2+), Cd on As (5+) and Cd on As (4+) are left out, since each doesn't hold that charge here, and takes electrons from the valence band or from distant atoms. The As vacancy (3−), the As vacancy (−), the As vacancy (2−), As on Ba (5−), As on Ba (4−), Ba on As (3−) and Ba on As (2−) are left out, since each doesn't hold that charge here, and gives electrons to the conduction band or to distant atoms. Whether a defect holds a charge was tested only in PBEsol or r²SCAN, so a state that is left out might be held with the Fermi level between r²SCAN's band edge and HSE06's. Both limits lie beyond r²SCAN's own band edges, so such a state could pin the Fermi level sooner. One of the runs for Ba on As (+) gave no usable energy, so a cheaper form may have been missed. A hole or an electron in a wide orbital that is made of a band's own states is taken to move with that band's edge from r²SCAN to HSE06. The formation energies above include that change, which is 0.31 eV for the As vacancy (3+), 0.15 eV for interstitial Cd (+, spin 1/2), 0.30 eV for Ba on As (+), 0.15 eV for Ba on As (2+, spin 1/2), 0.30 eV for interstitial As (3−), 0.15 eV for interstitial As (2−, spin 1/2), 0.30 eV for As on Ba (3−), 0.30 eV for Ba on As (−) and 0.15 eV for Cd on As (2−, spin 1/2).", "The remaining notes are on the crystal's structure and ground state.", "Learned potentials relaxed some other structures of this formula and put them higher, and DFT didn't calculate them, so one may still be lower.", "At its size, the gap in r²SCAN+rVV10 is typically 20 to 40% too narrow, by our tests, and can be under half the real one."]}, "run_times": {"this_property": ["Our DFT code, r²SCAN single point, 2 runs (5 atoms): 4 s (75 k-points) and 6 s (320 k-points) on 4 vCPUs (AMD EPYC).", "Our DFT code, r²SCAN single point with band energies, 5 runs (5 atoms, 196 k-points): from 5 s (bands at 6 k-points) to 11 s (bands at 118 k-points) on 4 vCPUs (AMD EPYC), summing to 35 s.", "Our DFT code, HSE06 single point with band energies (5 atoms, 144 k-points, bands at 1 k-point): 22 s on 16 vCPUs (AMD EPYC).", "Our DFT code, r²SCAN single point with band energies (5 atoms, 196 k-points, bands at 4 k-points): 13 s on 4 vCPUs (Intel Xeon).", "Our DFT code, r²SCAN DFPT Γ-point phonons, permittivity and Born charges with their ground state (5 atoms, 320 k-points, 845-point k-mesh for the density and further k-points of its own for the field's response): 42 s on 16 vCPUs (AMD EPYC).", "pydefect, finite-size charge corrections, 111 runs: 2 to 3 s each on 4 vCPUs, summing to 4.5 min.", "Its runs, timed or not, include those on the perfect crystal, and any on an element, but not those behind its hull of competing phases."]}}